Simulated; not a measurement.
{"formula": "Ba2TmRuO6", "space_group": "Fm-3m", "property": "band gap", "method": {"name": "HSE06, without phonons or spin–orbit coupling", "program": "our DFT code", "known_error": "In our one test on a magnet of a 4d or 5d metal HSE06's gap was about 2 eV wider than the measured one, and in 44 magnetic insulators of 3d metals it missed by 0.7 eV on average."}, "notes": ["Whether the gap is direct is judged in the zone of the magnetic cell, which is twice as large as the crystal's primitive cell and folds its bands.", "Real 4f levels can lie within the gap, and absorb light below it.", "The remaining notes are on the crystal's structure and ground state.", "Tm is calculated as trivalent, with its 4f electrons held in the core, so their moment and levels are left out. Its PAW file is pslibrary's, regenerated with an added f projector that was set by agreement with VASP.", "r²SCAN can choose the wrong magnetic order, or give one to a crystal that really has none."], "caution": "The crystal's structure or ground state is in some doubt; see the notes after the results.", "structure": {"cell": {"a": 8.291}, "sites": [["Ba", "8c", 0.25, 0.25, 0.25], ["Tm", "4a", 0, 0, 0], ["Ru", "4b", 0.5, 0.5, 0.5], ["O", "24e", 0.2637, 0, 0]], "relaxed_in": "r²SCAN", "starting_structure": "a calculated one from the Materials Project"}, "values": {"band_gap_eV": 2.17, "gap_type": "indirect", "least_direct_gap_eV": 2.34}, "ground_state": {"method": "r²SCAN", "program": "our DFT code", "energy_above_hull_meV_per_atom": 0, "band_gap_eV": 0.91, "magnetic_order_without_4f_moments": "antiferromagnetic"}, "notes_on_the_results": {"notes": ["The remaining notes are on the crystal's structure and ground state.", "The ground state leaves out spin–orbit coupling, which is strong on Ru, and can change or remove the moments, and with them the order and any gap."]}, "run_times": {"this_property": ["Our DFT code, HSE06 single point (20 atoms, 32 k-points, spin-polarised): 92 s on 16 vCPUs (AMD EPYC)."]}}